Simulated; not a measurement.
{"formula": "SrMo2O2(P2O7)2", "space_group": "P2_1/c", "property": "electric field gradients and quadrupole couplings", "method": {"name": "r²SCAN+U (U = 2.7 eV on Mo)", "program": "dft", "known_error": "In our tests on 74 crystals, none a known magnet or with a U, 83 quadrupole couplings lay typically 10% from the measured ones, but small ones can be far off, and in four salts with nearly degenerate d orbitals Fe's Mössbauer splittings were mostly 1.6 to 3 times too large."}, "notes": ["The gradients are for atoms at rest. Vzz is the tensor's principal value of largest size. A coupling is the size of eQVzz/h, for the isotope's tabulated quadrupole moment Q (Stone, IAEA, INDC(NDS)-0833, 2021). A site's number counts its element's sites in the structure's order.", "The gradients are those of the magnetic state, whose order, uneven filling of the orbitals or slight distortion can give a site a gradient or an asymmetry that the structure's symmetry forbids. Where it makes a site's atoms differ, the largest is given. An NQR line leaves out the hyperfine field of that order, which would split it.", "The remaining notes are on the crystal's structure and ground state.", "The gap in r²SCAN+U may be too narrow, but a U on Mo or W can also open a gap in a crystal that is really a metal.", "r²SCAN+U can choose the wrong magnetic order, or give one to a crystal that really has none.", "A U can give moments to a compound with one d electron that really has none, as it does the metal SrVO₃, and VO₂, whose ions really pair."], "caution": "Some of these results are doubtful; see the notes after them.", "structure": {"cell": {"a": 7.956, "b": 7.76, "c": 12.309, "beta": 129.27}, "sites": [["Sr", "2a", 0, 0, 0], ["Mo", "4e", 0.3909, 0.2187, 0.8373], ["P", "4e", 0.038, 0.615, 0.2138], ["P", "4e", 0.3456, 0.0981, 0.5638], ["O", "4e", 0.0823, 0.1506, 0.2284], ["O", "4e", 0.0988, 0.7308, 0.6743], ["O", "4e", 0.1372, 0.0048, 0.4312], ["O", "4e", 0.2206, 0.0124, 0.8118], ["O", "4e", 0.2773, 0.2046, 0.6349], ["O", "4e", 0.369, 0.6214, 0.585], ["O", "4e", 0.4289, 0.2202, 0.5106], ["O", "4e", 0.4953, 0.0406, 0.3385]], "relaxed_in": "r²SCAN+U (U = 2.7 eV on Mo)", "starting_structure": "a calculated one from the Materials Project"}, "values": {"sites": {"Sr": {"Vzz_1e21_V_per_m2": -7.74, "asymmetry": 0.75, "isotope": "87Sr", "quadrupole_coupling_size_MHz": 57.1, "highest_NQR_line_MHz": 9.07}, "Mo": {"Vzz_1e21_V_per_m2": 2.15, "asymmetry": 0.84, "isotope": "95Mo", "quadrupole_coupling_size_MHz": 1.14, "highest_NQR_line_MHz": 0.31}, "P1": {"Vzz_1e21_V_per_m2": 6.53, "asymmetry": 0.66}, "P2": {"Vzz_1e21_V_per_m2": 3.29, "asymmetry": 0.22}, "O1": {"Vzz_1e21_V_per_m2": 9.27, "asymmetry": 0.43, "Vzz_axis": "towards a neighbouring P", "isotope": "17O", "quadrupole_coupling_size_MHz": 5.74, "highest_NQR_line_MHz": 1.67}, "O2": {"Vzz_1e21_V_per_m2": 8.01, "asymmetry": 0.14, "Vzz_axis": "towards a neighbouring P", "isotope": "17O", "quadrupole_coupling_size_MHz": 4.96, "highest_NQR_line_MHz": 1.48}, "O3": {"Vzz_1e21_V_per_m2": 12.2, "asymmetry": 0.67, "Vzz_axis": "at 28° to its shortest bond (to P)", "isotope": "17O", "quadrupole_coupling_size_MHz": 7.53, "highest_NQR_line_MHz": 2.1}, "O4": {"Vzz_1e21_V_per_m2": 11.0, "asymmetry": 0.19, "Vzz_axis": "towards a neighbouring P", "isotope": "17O", "quadrupole_coupling_size_MHz": 6.81, "highest_NQR_line_MHz": 2.03}, "O5": {"Vzz_1e21_V_per_m2": 10.2, "asymmetry": 0.48, "Vzz_axis": "towards a neighbouring P", "isotope": "17O", "quadrupole_coupling_size_MHz": 6.3, "highest_NQR_line_MHz": 1.81}, "O6": {"Vzz_1e21_V_per_m2": -4.04, "asymmetry": 0.41, "Vzz_axis": "towards a neighbouring Mo", "isotope": "17O", "quadrupole_coupling_size_MHz": 2.5, "highest_NQR_line_MHz": 0.727}, "O7": {"Vzz_1e21_V_per_m2": 10.4, "asymmetry": 0.29, "Vzz_axis": "at 12° to its shortest bond (to P)", "isotope": "17O", "quadrupole_coupling_size_MHz": 6.46, "highest_NQR_line_MHz": 1.91}, "O8": {"Vzz_1e21_V_per_m2": 10.5, "asymmetry": 0.16, "Vzz_axis": "towards a neighbouring P", "isotope": "17O", "quadrupole_coupling_size_MHz": 6.53, "highest_NQR_line_MHz": 1.95}}}, "ground_state": {"method": "r²SCAN+U", "program": "dft", "energy_above_hull_meV_per_atom": 0, "magnetic_order": "antiferromagnetic"}, "notes_on_the_results": {"notes": ["By Löwdin's projections, O3's p orbital along the axis of Vzz holds 1.48 electrons, and the two across it 1.79 each on average; O4's p orbital along the axis of Vzz holds 1.52 electrons, and the two across it 1.78 each on average; O8's p orbital along the axis of Vzz holds 1.53 electrons, and the two across it 1.78 each on average. These counts move charge from anions to cations, so they compare only between sites with like neighbours, and to about 0.03 electron. In our tests such counts followed large changes of a gradient, but not always those of about 10%.", "Where the asymmetry is near 1, Vzz's sign and axis say little.", "The remaining notes are on the crystal's structure and ground state.", "The electrons with a U may settle in several states, and this is the lowest that a search found in this cell."]}, "run_times": {"this_property": ["r²SCAN+U single point with electric field gradients (46 atoms, 72 k-points, spin-polarised): 2.4 min on 16 vCPUs (AMD EPYC).", "r²SCAN+U single point (46 atoms, 72 k-points, spin-polarised): 2.2 min on 16 vCPUs (AMD EPYC).", "Together these used 73 vCPU-minutes."]}}